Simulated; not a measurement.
{"property": "adsorption energy beyond DFT", "adsorbate": "F", "adsorbate_name": "fluorine atom", "adsorbate_formula": "F", "surface": "bare Mo(110)", "series": ["Adsorption of single atoms on bare Mo(110), changing the element", "Adsorption of the radicals CH3, NH2, OH and F on bare Mo(110), changing the element", "Adsorption of F on the close-packed faces of bare metals, changing the metal", "Adsorption of F on the metals, nitrides and oxides that meet in selective deposition, changing the surface"], "definition": "The energy of the slab with one adsorbate, less those of the relaxed clean slab and the free adsorbate, so that a negative one means binding. It has no zero-point, thermal or spin–orbit term.", "slab": "The slab was cut from the bulk crystal, with 4 atomic layers. The lowest 2 are held at the bulk's places. Its cell has 64 Mo, and one adsorbate on one side, which is 0.89 per nm².", "structures": "A value beyond DFT is from single points on r²SCAN+rVV10's lattice and structures, and not at its own minimum. The structure with the adsorbate is the lowest found in which it stays whole, from poses that learned potentials proposed. It is bonded to 3 Mo of the surface, in a hollow with no atom of the next layer beneath it.", "methods": {"RPA": "Exact exchange and the RPA's correlation on PBEsol's orbitals, with PAW, cutoffs of 570 eV for the orbitals and 200 eV for the response, and the DFT code's own corrections for that cutoff and for the mesh. It takes the whole slab, without spin, in a cell 22 Å high, with a shifted 2×2 mesh, and the free adsorbate in a box, spin-polarised, with 1 unpaired electron. The slab has Fermi–Dirac smearing of 0.1 eV.", "the functionals": "Plane-wave PAW DFT, with a dipole correction and Gaussian smearing of 0.2 eV, extrapolated to none. r²SCAN+rVV10 relaxed the slabs at a cutoff of 570 eV with a Γ-centred 3×3 mesh. rev-vdW-DF2, vdW-DF2 and RPBE each relaxed the lowest structure and its references again, with no search of its own (so a looser form may be lower in it) and with the slab scaled to its own lattice, at 510 eV (570 for vdW-DF2). The free adsorbate is in a box, at Γ with 0.01 eV of smearing. The DFT code's cutoffs are the middle of a smooth edge, and its single points have its search for lower electronic states. The slab's runs have no spin, and that with the adsorbate was tested for a magnetic state."}, "known_errors": {"beyond DFT": "This sort of face and adsorbate is unchecked against measurements. Against 14 measured energies of H, O, I, CH₃, CO and NO on late transition metals, RPA erred by 0.12 eV (6%) on average, which met our marks; r²SCAN+rVV10 erred by 0.54 eV (27%) in the same cases. In tests of convergence alone, a finer mesh or a higher response cutoff moved the RPA by 0.01 eV (1%) on average.", "the functionals": "Against 21 measured energies of atoms, CH₃, CO and NO on late transition metals, most at a higher coverage than ours, r²SCAN+rVV10 failed our check. It missed them by 0.55 eV on average (23% of their mean), always binding too strongly, and changes between like cases by 0.14 eV (38%). The other methods' errors in the energies were 20% in rev-vdW-DF2, 8% in vdW-DF2 and 8% in RPBE. For CO and NO alone r²SCAN+rVV10's error was 51%, and it put CO on another site on 4 of 5 metals where it is measured on top. None of those adsorbates had F. Against the RPA on its own structures, on Cu, Ru, Mo and TiN, r²SCAN+rVV10 bound molecules more strongly by 0.42 eV on average (44%, in 38 cases), and atoms and radicals by 0.45 eV (12%, in 17). rev-vdW-DF2 did so by 21% and 13%. In 70 random cases, two searches that were at least as thorough as this one differed by over 0.05 eV in five (by up to 1.2 eV, or about 50%), and in a sixth only one of them found a minimum with the molecule whole. So a lower structure is missed in a few per cent or more. In 25 cases, 1.3 to 2 times the area moved the energy by 0.02 eV on average (1%), and 0.19 at most. On ten metallic faces two more held layers moved CO's and O's energies by 0.06 eV on average (2%), and by 0.13 at most."}, "adsorption_energy_eV": {"RPA": -4.41, "r²SCAN+rVV10": -5.15, "rev-vdW-DF2": -5.19, "vdW-DF2": -4.98, "RPBE": -4.66}, "agreement": "All the methods agree on the sign.", "structure": {"about": "In Å, from the slab's nearest atom, with z along the outward normal.", "cell_ang": [[10.891, 0.0, 0.0], [-3.63, 10.268, 0.0], [0.0, 0.0, 24.0]], "adsorbate": ["F -1.27 0.90 1.46"], "nearest_atoms_of_the_slab": ["Mo 0.00 0.00 0.00", "Mo -1.01 2.65 0.01", "Mo -2.84 0.07 0.01", "Mo -3.77 2.67 -0.03", "Mo -1.89 1.33 -2.14", "Mo 1.76 2.63 -0.04", "Mo -1.89 -2.54 -0.04", "Mo 0.83 1.33 -2.14", "Mo -0.98 -1.23 -2.14", "Mo 0.82 -2.50 -0.02"]}, "run_times": ["the RPA on PBEsol's orbitals, in the DFT code, 2 runs (64 to 65 atoms): 167 to 193 s each on one H200.", "the RPA on PBEsol's orbitals, in the DFT code (1 atoms): 12 s on one H100."]}